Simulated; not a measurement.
{"formula": "CaAgBi", "space_group": "P-62m", "property": "plasma frequency and Fermi velocity", "method": {"name": "r²SCAN+rVV10", "program": "The DFT code and BoltzTraP2 26.3.1", "known_error": "In our tests on 28 metals, its plasma frequencies missed the measured ones by 13% in the median and were mostly too high, most of all in the magnets Fe and FeSn, at 1.7 and 2.6 times the measured."}, "caution": "Some of these results are doubtful; see the notes after them.", "values": {"plasma_frequency_eV": null, "rms_fermi_velocity_1e5_m_per_s": null, "resistivity_times_mean_free_path_1e-16_ohm_m2": null}, "structure": {"cell": {"a": 7.636, "c": 4.616}, "sites": [["Ca", "3f", 0.4212, 0, 0], ["Ag", "3g", 0.7552, 0, 0.5], ["Bi", "1a", 0, 0, 0], ["Bi", "2d", "1/3", "2/3", 0.5]], "relaxed_in": "r²SCAN+rVV10", "starting_structure": "a calculated one from the Open Quantum Materials Database"}, "ground_state": {"method": "r²SCAN+rVV10", "program": "dft", "energy_above_hull_meV_per_atom": 0, "magnetic_order": "none"}, "notes_on_the_results": {"notes": ["BoltzTraP2 interpolated the bands from 8897 irreducible k-points. The sums over the Fermi surface are at 300 K, without spin–orbit coupling. The plasma frequency is Drude's, unscreened. All electrons are taken to have one mean free path λ, which isn't calculated. Correlations that make electrons heavier are left out. The figures below failed a check, so they are only a guide, and aren't given as values.", "The plasma frequency is 0.26 eV in the ab plane and 0.33 along c, with a root mean square of 0.28. The root-mean-square velocity is 4.76 × 10⁵ m/s. On their own k-mesh, these sums have 0.003 states per eV and atom at the Fermi level.", "The resistivity times λ is 3900 × 10⁻¹⁶ Ω m² in the ab plane and 2300 along c, with a harmonic mean of 3100. A product of over 999 isn't given as a value, since it is only rough, and the k-mesh's noise can make it far too low.", "With under 0.02 states per eV and atom at the Fermi level the sums are unsure, since the k-meshes may miss or misjudge such small pockets of carriers. The valence and conduction bands overlap by next to nothing, if at all, so the number of carriers depends strongly on the temperature.", "These figures aren't settled: between the two densest k-meshes that were used, the lowest, the middle and the highest plasma frequency differ by 0.02, 0.02 and 0.02 eV, and their root mean square by 9%.", "The remaining notes are on the crystal's structure and ground state.", "The ground state's bands, in r²SCAN+rVV10, touch or overlap only slightly, and that functional can close a real gap."]}, "run_times": {"this_property": ["r²SCAN+rVV10 single point with band energies (9 atoms, 112 k-points, bands at 42 k-points): 24 s on 4 vCPUs (Intel Xeon).", "r²SCAN+rVV10 single point with band energies, 19 runs (9 atoms, 112 k-points): from 14 s (bands at 96 k-points) to 53 s (bands at 1,483 k-points) on 16 vCPUs, summing to 11 min.", "BoltzTraP2, band interpolation and Boltzmann transport, 5 runs (9 atoms, 4 bands): from 2 s (42 irreducible k-points) to 12 s (1,220 irreducible k-points) on 4 vCPUs (AMD EPYC), summing to 23 s.", "BoltzTraP2, band interpolation and Boltzmann transport, 2 runs (9 atoms, 4 bands): 94 s (3,306 irreducible k-points) and 7.8 min (8,897 irreducible k-points) on 32 vCPUs.", "Together these used 7.9 vCPU-hours."]}}